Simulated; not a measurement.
{"material": "amorphous Er₂Mg₂O₅ on GaN", "family": "amorphous insulators on GaN and silicon carbide", "design": {"channel": "GaN", "host": "Mg", "guest": "Er", "share": 0.5, "nitrogen": 0}, "what": "one cell of amorphous Er₂Mg₂O₅", "formula": "Er24Mg24O60", "method": "Quenched from the melt with the learned potential PET-MAD, which also gave the vibrations, and relaxed with its cell in r²SCAN (our DFT code). The gap with vibrations is from one snapshot, so its difference from the gap at rest is noisy. A gap is at Γ. It passes over one filled level for every 20 anions, and up to as many empty ones that are spread over fewer than ten atoms. The optical permittivity is from r²SCAN in VASP.", "check_against_measurements": {"summary": "Barriers for holes were compared with 18 photoemission values from three groups, mostly of simple oxides on GaN. A change of insulator within one group's values was 0.63 eV off, against 1.03 eV for predicting no change, but among the metal oxides alone it was hardly better than predicting no change. Barriers for electrons failed the same check (1.6 eV off, no better than no change), and oxynitrides, the interface's own dipole and the other properties are unchecked.", "properties": {"barrier for holes": {"bar": "missed, with an error in a change of 0.63 eV, where 0.5 was allowed and predicting no change gives 1.03", "least_change_taken_as_resolved": "0.65 eV"}}, "failed": {"barrier for electrons": "an error in a change of 1.63 eV, against a bar of 0.50 and 1.60 for predicting no change"}}, "known_limit": "Against 12 measured cases on GaN and SiC, ten of this method's conduction edges were within about 0.8 eV, as often high as low. MgO's was about 3 eV too low, and that of an oxide of Al and Ti 1.5 eV too high. So a change in the barrier for electrons between insulators was no better than predicting none. Where our DFT code holds a lanthanide's 4f shell in the core, it uses pslibrary's PAW files with an added f projector. That projector was set by agreement with VASP, so a repeat in VASP isn't wholly independent.", "caveats": ["The learned potential treated Er as Y. DFT has Er with its 4f shell in the core, so the edges leave out any 4f levels.", "By our own rule, a cell is partly crystallised if its cations' strongest Bragg peak is over half a perfect crystal's. Glassy ones have 0.15 to 0.4 of it, and some lie between.", "The hybrid's gaps of these glasses can miss those of real films by about 2 eV either way. Silica's is 9.9 eV against a measured 8.9 (Afanas'ev and Stesmans, 2000), and MgO's barriers on GaN are 2.3 eV for holes and 0.1 for electrons, against a measured 1.2 and 2.8 (Supardan and colleagues, 2019)."], "quench_ps": 13.8, "partly_crystallised": false, "density_g_cm3": 6.243, "optical_permittivity_zz": 3.337, "gap_ev": {"r2scan": 3.713, "hse06": 4.689, "dielectric_dependent_pbe0": 5.872, "dielectric_dependent_pbe0_with_vibrations": 5.638}, "cations": {"Er": {"anions_around": 5.833, "median_bond_angstrom": 2.228}, "Mg": {"anions_around": 4.458, "median_bond_angstrom": 2.015}}, "largest_force_left_ev_angstrom": 0.024, "structure_from_learned_potential": {"lattice_angstrom": [[11.495, 0.0, 0.0], [0.0, 11.495, 0.0], [0.0, 0.0, 11.495]], "sites_fractional": [["Er", 0.2164, 0.4577, 0.0338], ["O", 0.1388, 0.6126, 0.1388], ["O", 0.3634, 0.8277, 0.3183], ["Er", 0.1418, 0.1852, 0.821], ["Mg", 0.3248, 0.6858, 0.8221], ["O", 0.3503, 0.4013, 0.5642], ["O", 0.5975, 0.9615, 0.3408], ["Mg", 0.5148, 0.0987, 0.6595], ["O", 0.6248, 0.0978, 0.8571], ["O", 0.6274, 0.1283, 0.522], ["O", 0.1853, 0.7996, 0.8632], ["O", 0.1684, 0.2947, 0.6708], ["O", 0.6139, 0.5371, 0.929], ["O", 0.1826, 0.8586, 0.1385], ["Mg", 0.4471, 0.6957, 0.3845], ["Er", 0.9876, 0.0288, 0.3349], ["Mg", 0.7726, 0.6102, 0.916], ["O", 0.1281, 0.0767, 0.984], ["Er", 0.2786, 0.9398, 0.7695], ["Er", 0.4847, 0.5721, 0.0717], ["O", 0.3326, 0.1232, 0.7834], ["Er", 0.5879, 0.1254, 0.0494], ["Er", 0.2428, 0.0374, 0.1348], ["Mg", 0.3554, 0.5664, 0.589], ["Mg", 0.9492, 0.4222, 0.9002], ["Mg", 0.4936, 0.3404, 0.2], ["O", 0.364, 0.4475, 0.1713], ["Mg", 0.1997, 0.4396, 0.7611], ["O", 0.5275, 0.2982, 0.9771], ["O", 0.0917, 0.0058, 0.7557], ["O", 0.8485, 0.9076, 0.4681], ["O", 0.9853, 0.7672, 0.9642], ["Er", 0.4884, 0.1283, 0.3749], ["Er", 0.5901, 0.9009, 0.8707], ["O", 0.8787, 0.5519, 0.7891], ["Mg", 0.1685, 0.736, 0.0216], ["O", 0.8284, 0.0595, 0.6643], ["O", 0.9718, 0.2518, 0.8773], ["O", 0.8151, 0.6832, 0.1734], ["Mg", 0.5898, 0.2694, 0.821], ["Er", 0.9729, 0.1755, 0.0551], ["O", 0.0066, 0.1242, 0.5008], ["Er", 0.2875, 0.9532, 0.4437], ["Er", 0.6671, 0.9335, 0.519], ["Mg", 0.6965, 0.3904, 0.9969], ["Mg", 0.6321, 0.6205, 0.518], ["O", 0.0755, 0.143, 0.2169], ["Er", 0.3065, 0.4375, 0.3808], ["O", 0.1081, 0.885, 0.4068], ["O", 0.9126, 0.4024, 0.275], ["Mg", 0.3338, 0.2435, 0.6381], ["Er", 0.8289, 0.8445, 0.0483], ["Er", 0.8131, 0.1922, 0.5145], ["O", 0.5596, 0.7715, 0.5059], ["Er", 0.896, 0.484, 0.4385], ["O", 0.0604, 0.3626, 0.0987], ["O", 0.2605, 0.3315, 0.8951], ["O", 0.0045, 0.6328, 0.3445], ["O", 0.4236, 0.8327, 0.8345], ["O", 0.9144, 0.356, 0.5821], ["O", 0.5033, 0.2703, 0.6839], ["O", 0.4514, 0.6376, 0.7067], ["O", 0.0971, 0.5076, 0.8855], ["O", 0.8724, 0.9201, 0.2233], ["O", 0.6303, 0.4465, 0.1699], ["O", 0.3278, 0.614, 0.9767], ["O", 0.8942, 0.0114, 0.9587], ["O", 0.2705, 0.6324, 0.44], ["O", 0.3805, 0.0945, 0.5435], ["Mg", 0.7279, 0.0147, 0.2471], ["Mg", 0.0709, 0.283, 0.5388], ["O", 0.6622, 0.5016, 0.6364], ["Mg", 0.5713, 0.5483, 0.77], ["Mg", 0.0498, 0.932, 0.9151], ["Mg", 0.6809, 0.5971, 0.2467], ["O", 0.4532, 0.3145, 0.3654], ["O", 0.0247, 0.7676, 0.6337], ["Mg", 0.5209, 0.861, 0.2251], ["Mg", 0.3787, 0.2152, 0.9252], ["O", 0.5679, 0.9357, 0.6823], ["O", 0.7198, 0.7727, 0.9067], ["O", 0.4001, 0.0887, 0.0393], ["O", 0.3006, 0.8411, 0.6063], ["O", 0.5905, 0.1933, 0.2232], ["O", 0.2144, 0.6006, 0.6958], ["O", 0.3242, 0.0718, 0.302], ["Er", 0.9806, 0.9519, 0.6081], ["Er", 0.5516, 0.3733, 0.5242], ["O", 0.6391, 0.9417, 0.097], ["O", 0.8233, 0.1386, 0.3261], ["Mg", 0.4678, 0.7985, 0.6502], ["O", 0.7762, 0.2254, 0.0627], ["Er", 0.1797, 0.7348, 0.2867], ["O", 0.8421, 0.4857, 0.0156], ["Er", 0.8728, 0.7631, 0.344], ["Er", 0.0348, 0.6693, 0.7963], ["Mg", 0.1751, 0.7189, 0.571], ["Er", 0.7503, 0.3013, 0.2463], ["O", 0.4936, 0.5448, 0.45], ["O", 0.7588, 0.6189, 0.4048], ["O", 0.5377, 0.6888, 0.2169], ["O", 0.7292, 0.3539, 0.4329], ["Er", 0.9595, 0.5462, 0.1511], ["Mg", 0.804, 0.4306, 0.6995], ["O", 0.1315, 0.3645, 0.4009], ["Mg", 0.0627, 0.31, 0.2607], ["Er", 0.816, 0.1391, 0.8331], ["O", 0.7453, 0.3244, 0.8193]]}, "structure_after_r2scan": {"lattice_angstrom": [[11.32, 0.008, 0.018], [0.008, 11.243, -0.033], [0.018, -0.033, 11.615]], "sites_fractional": [["Er", 0.2161, 0.4585, 0.0357], ["O", 0.1384, 0.6119, 0.1394], ["O", 0.3594, 0.8278, 0.3199], ["Er", 0.1428, 0.1853, 0.8247], ["Mg", 0.3259, 0.6858, 0.8245], ["O", 0.3512, 0.3955, 0.5579], ["O", 0.5957, 0.9574, 0.3416], ["Mg", 0.5176, 0.099, 0.6551], ["O", 0.6307, 0.0971, 0.8621], ["O", 0.6271, 0.1316, 0.5172], ["O", 0.1839, 0.8019, 0.8644], ["O", 0.1669, 0.2945, 0.6757], ["O", 0.612, 0.5361, 0.9284], ["O", 0.183, 0.8588, 0.142], ["Mg", 0.446, 0.6953, 0.3855], ["Er", 0.9874, 0.0285, 0.3346], ["Mg", 0.7732, 0.6128, 0.9156], ["O", 0.132, 0.0781, 0.9851], ["Er", 0.2728, 0.9385, 0.7638], ["Er", 0.4849, 0.5662, 0.0721], ["O", 0.3338, 0.1203, 0.7859], ["Er", 0.5931, 0.1225, 0.05], ["Er", 0.2403, 0.0383, 0.138], ["Mg", 0.3525, 0.5639, 0.5881], ["Mg", 0.9492, 0.4255, 0.9005], ["Mg", 0.4926, 0.332, 0.1954], ["O", 0.3625, 0.4436, 0.1692], ["Mg", 0.1974, 0.4409, 0.7666], ["O", 0.529, 0.2969, 0.9816], ["O", 0.0869, 0.0095, 0.7556], ["O", 0.8482, 0.9096, 0.467], ["O", 0.9809, 0.7666, 0.9636], ["Er", 0.4862, 0.125, 0.3744], ["Er", 0.5901, 0.9035, 0.865], ["O", 0.8801, 0.5542, 0.7895], ["Mg", 0.169, 0.7359, 0.0225], ["O", 0.8298, 0.0672, 0.6631], ["O", 0.9743, 0.2523, 0.8817], ["O", 0.8146, 0.6858, 0.174], ["Mg", 0.5911, 0.269, 0.8248], ["Er", 0.9732, 0.1768, 0.0554], ["O", 0.0093, 0.1223, 0.499], ["Er", 0.2839, 0.9526, 0.4418], ["Er", 0.6661, 0.9334, 0.5144], ["Mg", 0.6996, 0.3896, 0.0012], ["Mg", 0.633, 0.6186, 0.5171], ["O", 0.0747, 0.1398, 0.2146], ["Er", 0.3105, 0.4355, 0.3798], ["O", 0.1061, 0.8816, 0.4047], ["O", 0.911, 0.4036, 0.2727], ["Mg", 0.3338, 0.2426, 0.6411], ["Er", 0.8257, 0.8472, 0.0507], ["Er", 0.8154, 0.1941, 0.5121], ["O", 0.5577, 0.772, 0.5063], ["Er", 0.894, 0.484, 0.4342], ["O", 0.062, 0.3626, 0.1002], ["O", 0.2614, 0.332, 0.8975], ["O", 0.0044, 0.6339, 0.3413], ["O", 0.4219, 0.8368, 0.8272], ["O", 0.9157, 0.3585, 0.5773], ["O", 0.5069, 0.2726, 0.686], ["O", 0.4501, 0.6338, 0.7065], ["O", 0.099, 0.5143, 0.8906], ["O", 0.8715, 0.9228, 0.2233], ["O", 0.6307, 0.4433, 0.1694], ["O", 0.3295, 0.6158, 0.9788], ["O", 0.8927, 0.014, 0.9611], ["O", 0.2686, 0.6298, 0.4383], ["O", 0.3812, 0.093, 0.5418], ["Mg", 0.7241, 0.0202, 0.2477], ["Mg", 0.0752, 0.2843, 0.5389], ["O", 0.6625, 0.498, 0.6341], ["Mg", 0.5713, 0.5421, 0.7692], ["Mg", 0.0484, 0.9329, 0.9156], ["Mg", 0.6792, 0.5976, 0.246], ["O", 0.4583, 0.3121, 0.3613], ["O", 0.0215, 0.7718, 0.6376], ["Mg", 0.5172, 0.8611, 0.2214], ["Mg", 0.3782, 0.2109, 0.9307], ["O", 0.5767, 0.9355, 0.6812], ["O", 0.7193, 0.7776, 0.9073], ["O", 0.4025, 0.0895, 0.0488], ["O", 0.2975, 0.8429, 0.6031], ["O", 0.5957, 0.1817, 0.2245], ["O", 0.2101, 0.6007, 0.6947], ["O", 0.3191, 0.0738, 0.3044], ["Er", 0.9781, 0.9569, 0.6061], ["Er", 0.5521, 0.369, 0.5228], ["O", 0.6396, 0.9396, 0.0987], ["O", 0.8259, 0.1413, 0.3297], ["Mg", 0.4673, 0.7991, 0.6502], ["O", 0.7776, 0.2269, 0.0678], ["Er", 0.1786, 0.7325, 0.2866], ["O", 0.8438, 0.4895, 0.0165], ["Er", 0.8721, 0.765, 0.3407], ["Er", 0.0345, 0.6731, 0.7973], ["Mg", 0.1697, 0.7196, 0.568], ["Er", 0.749, 0.3011, 0.2488], ["O", 0.4941, 0.5413, 0.4487], ["O", 0.7588, 0.621, 0.402], ["O", 0.5328, 0.6859, 0.2138], ["O", 0.7307, 0.3567, 0.4305], ["Er", 0.9591, 0.5462, 0.1519], ["Mg", 0.8076, 0.4309, 0.6981], ["O", 0.134, 0.3646, 0.3999], ["Mg", 0.0648, 0.3097, 0.2607], ["Er", 0.8207, 0.139, 0.8323], ["O", 0.7497, 0.3242, 0.8203]]}, "run_times": ["r²SCAN and HSE06 on the channel's crystal in our DFT code (4 atoms): 11 s on 16 vCPUs (Intel Xeon).", "melt, quench and vibrations of the glass with PET-MAD, 6 runs (108 atoms): 2,392 to 3,002 s each on 4 vCPUs (AMD EPYC).", "r²SCAN relaxation of the glass in our DFT code, 6 runs (108 atoms): 88 to 420 s each on 16 vCPUs (AMD EPYC, Intel Xeon).", "levels of the glass in our DFT code, once with HSE06 and twice with dielectric-dependent PBE0, 6 runs (108 atoms): 273 to 500 s each on 16 vCPUs (AMD EPYC, Intel Xeon).", "melt and quench of the insulator on the channel with PET-MAD, 10 runs (294 atoms): 1,045 to 2,207 s each on 16 vCPUs (AMD EPYC).", "r²SCAN relaxation of the stack in our DFT code, 10 runs (384 atoms): 454 to 1,208 s each on 16 vCPUs (AMD EPYC, Intel Xeon)."]}